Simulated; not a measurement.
{"formula": "CuZn2Cl6", "space_group": "C2/c", "property": "electric field gradients and quadrupole couplings", "method": {"name": "r²SCAN+U+rVV10 (U = 3 eV on Cu)", "program": "dft", "known_error": "In our tests on 74 crystals, none a known magnet or with a U, 83 quadrupole couplings lay typically 10% from the measured ones, but small ones can be far off, and in four salts with nearly degenerate d orbitals Fe's Mössbauer splittings were mostly 1.6 to 3 times too large."}, "notes": ["The gradients are for atoms at rest. Vzz is the tensor's principal value of largest size. A coupling is the size of eQVzz/h, for the isotope's tabulated quadrupole moment Q (Stone, IAEA, INDC(NDS)-0833, 2021). A site's number counts its element's sites in the structure's order.", "The gradients are those of the magnetic state, whose order, uneven filling of the orbitals or slight distortion can give a site a gradient or an asymmetry that the structure's symmetry forbids. Where it makes a site's atoms differ, the largest is given. An NQR line leaves out the hyperfine field of that order, which would split it.", "The remaining notes are on the crystal's structure and ground state.", "In our tests on five chlorides and bromides, the gap in r²SCAN with a U was up to 1.5 eV too narrow.", "r²SCAN+U+rVV10 can choose the wrong magnetic order, or give one to a crystal that really has none."], "caution": "Some of these results are doubtful; see the notes after them.", "values": {"sites": {"Cu": {"Vzz_1e21_V_per_m2": -16.2, "asymmetry": 0.07, "Vzz_axis": "along b", "isotope": "63Cu", "quadrupole_coupling_size_MHz": 86.4, "highest_NQR_line_MHz": 43.2}, "Zn": {"Vzz_1e21_V_per_m2": 1.86, "asymmetry": 0.4, "isotope": "67Zn", "quadrupole_coupling_size_MHz": 5.5, "highest_NQR_line_MHz": 1.6}, "Cl1": {"Vzz_1e21_V_per_m2": -13.4, "asymmetry": 0.84, "isotope": "35Cl", "quadrupole_coupling_size_MHz": 26.4, "highest_NQR_line_MHz": 14.7}, "Cl2": {"Vzz_1e21_V_per_m2": 13.1, "asymmetry": 0.9, "isotope": "35Cl", "quadrupole_coupling_size_MHz": 25.9, "highest_NQR_line_MHz": 14.6}, "Cl3": {"Vzz_1e21_V_per_m2": -12.1, "asymmetry": 0.82, "isotope": "35Cl", "quadrupole_coupling_size_MHz": 24.0, "highest_NQR_line_MHz": 13.3}}}, "structure": {"cell": {"a": 13.221, "b": 11.249, "c": 6.225, "beta": 114.28}, "sites": [["Cu", "4e", 0, 0.1729, 0.25], ["Zn", "8f", 0.1956, 0.4073, 0.3137], ["Cl", "8f", 0.1202, 0.2399, 0.1057], ["Cl", "8f", 0.1201, 0.0945, 0.5961], ["Cl", "8f", 0.1312, 0.423, 0.5974]], "relaxed_in": "r²SCAN+U+rVV10 (U = 3 eV on Cu)", "starting_structure": "a calculated one from the Alexandria database"}, "ground_state": {"method": "r²SCAN+U+rVV10", "program": "dft", "energy_above_hull_meV_per_atom": 50, "magnetic_order": "ferromagnetic", "kind_of_order_is_decided_in_this_method": false}, "notes_on_the_results": {"notes": ["By Löwdin's projections, Cu's d orbitals hold 9.39 electrons, and dxy + dx²−y² − (dxz + dyz)/2 − dz² is −0.56, with z along the axis of Vzz. These counts move charge from anions to cations, so they compare only between sites with like neighbours, and to about 0.03 electron. A positive imbalance makes Vzz more positive, but uneven p orbitals, which aren't counted, often outweigh it.", "Where the asymmetry is near 1, Vzz's sign and axis say little.", "The remaining notes are on the crystal's structure and ground state.", "The magnetic order is undecided, since the lowest states are too close to rank with confidence.", "The electrons with a U may settle in several states, and this is the lowest that a search found in this cell."]}, "run_times": {"this_property": ["r²SCAN+U+rVV10 single point with electric field gradients (18 atoms, 96 k-points, spin-polarised): 78 s on 16 vCPUs (Intel Xeon).", "r²SCAN+U+rVV10 single point (18 atoms, 96 k-points, spin-polarised): 73 s on 16 vCPUs (Intel Xeon).", "Together these used 40 vCPU-minutes."]}}